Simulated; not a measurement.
{"formula": "Na3V(BO3)(PO4)", "space_group": "P2_1/m", "property": "effective masses", "method": {"name": "r²SCAN+U without spin–orbit coupling or phonons, as the bare bands' conductivity masses, averaged over each edge's carriers at 300 K", "program": "The DFT code and BoltzTraP2 26.3.1"}, "notes": ["A carrier's mass is the harmonic mean over directions.", "The distance to the next band is the least at one k-point, among the states within 0.1 eV of the edge.", "A density-of-states mass is that of one band with both spins which would hold as many carriers.", "The moments are held in their order, which a real crystal may have lost at 300 K. Another order, even of nearly the same energy, can halve or double a heavy mass.", "Values are capped at 50 mₑ. A heavier mass is only rough, and the interpolation's noise can make it far too light.", "These masses can depend strongly on the U, and with the same U two codes differed by a quarter in one of our tests. Real carriers in such a crystal may hop as small polarons, which are left out.", "Coordinates of k are in the reciprocal axes of the conventional cell.", "The remaining notes are on the crystal's structure and ground state.", "In our tests on oxides, the gap in r²SCAN with a U missed measured ones by 0.5 eV on average, and was about as often too wide as too narrow.", "r²SCAN+U can choose the wrong magnetic order, or give one to a crystal that really has none."], "caution": "Some of these results are doubtful; see the notes after them.", "structure": {"cell": {"a": 5.227, "b": 6.496, "c": 8.885, "beta": 91.22}, "sites": [["Na", "2e", 0.2364, 0.25, 0.0738], ["Na", "4f", 0.25, 0.5032, 0.7467], ["V", "2e", 0.7799, 0.25, 0.6661], ["B", "2e", 0.7282, 0.25, 0.9347], ["P", "2e", 0.2811, 0.25, 0.4209], ["O", "2e", 0.128, 0.25, 0.5663], ["O", "2e", 0.5307, 0.25, 0.8228], ["O", "2e", 0.57, 0.25, 0.4578], ["O", "2e", 0.6848, 0.25, 0.0823], ["O", "2e", 0.9663, 0.25, 0.8687], ["O", "4f", 0.2083, 0.0616, 0.3227]], "relaxed_in": "r²SCAN+U (U = 1 eV on V)", "starting_structure": "a calculated one from the Materials Project"}, "values": {"electron_mass_mₑ": 12, "electron_masses_by_direction_mₑ": {"along b": 4.3, "at 9° from a": "over 50", "at 9° from the normal to the ab plane": "over 50"}, "electron_density_of_states_mass_mₑ": 13, "effective_density_of_conduction_states_at_300_K_per_cm3": 1.2e+21, "conduction_bottom_at": "near k = (0.03, 0.43, −0.28)", "distance_to_the_next_conduction_band_of_its_spin_eV": 0.0, "distance_to_the_conduction_bottom_of_the_other_spin_eV": 1.21, "hole_mass_mₑ": 10, "hole_masses_by_direction_mₑ": {"along b": 3.6, "along c": "over 50", "along a": "over 50"}, "hole_density_of_states_mass_mₑ": 7.4, "effective_density_of_valence_states_at_300_K_per_cm3": 5e+20, "valence_top_at": "zone-boundary point k = (0.5, 0, −0.5)", "distance_to_the_next_valence_band_of_its_spin_eV": 0.09, "distance_to_the_valence_top_of_the_other_spin_eV": 1.52}, "ground_state": {"method": "r²SCAN+U", "program": "dft", "energy_above_hull_meV_per_atom": 20, "magnetic_order": "ferromagnetic", "kind_of_order_is_decided_in_this_method": false}, "notes_on_the_results": {"notes": ["Electrons, whose edge lies at a point near k = (0.03, 0.43, −0.28): 4.29 mₑ along b, 69 at 9° from a and 250 at 9° from the normal to the ab plane, with a harmonic mean of 11.9. Their density-of-states mass, that of one band with both spins which would hold as many carriers as all their valleys do, is 13.3 mₑ. At the edge's own wavevector, the next band of its spin lies 0.02 eV higher. Among the states within 0.1 eV of the edge, that vertical distance falls to zero. The other spin's edge lies about 1.21 eV higher.", "Holes, whose edge lies at the zone-boundary point k = (0.5, 0, −0.5): 3.61 mₑ along b, 52 along c and 370 along a, with a harmonic mean of 10.0. Their density-of-states mass, that of one band with both spins which would hold as many carriers as all their valleys do, is 7.38 mₑ. At the edge's own wavevector, the next band of its spin lies 0.26 eV lower. Among the states within 0.1 eV of the edge, that vertical distance falls to about 0.09 eV. The other spin's edge lies about 1.52 eV lower.", "HSE06 puts the valence top at zone-boundary point k = (0, 0, 0.5), so the holes' masses may differ from these.", "The gap of these bands, 1.67 eV, is well under HSE06's, 3.25, but HSE06 can overstate the gaps of such compounds, so either may be the nearer.", "The remaining notes are on the crystal's structure and ground state.", "The magnetic order is undecided, since the lowest states are too close to rank with confidence.", "The gap depends on the order: in r²SCAN+U and on the same k-points, another state, with opposed spins and no net moment, has a gap that is 0.13 eV wider."], "on_the_method": {"known_error": "We have no test on magnets or on bands as narrow as its electrons' and holes', whose masses depend strongly on the functional and the U, and whose real carriers often hop as small polarons."}}, "run_times": {"this_property": ["r²SCAN+U single point with band energies, 6 runs (26 atoms, 144 k-points, spin-polarised): from 9 s (bands at 1 k-point) to 2.5 min (bands at 320 k-points) on 16 vCPUs, summing to 7.0 min.", "BoltzTraP2, band interpolation and Boltzmann transport (26 atoms, 6 bands, 557 irreducible k-points): 10 s on 4 vCPUs (AMD EPYC).", "Together these used 1.9 vCPU-hours."]}}